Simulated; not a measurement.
{"formula": "CsCdScF6", "space_group": "Imma", "property": "spin–orbit splittings at the band edges", "method": {"name": "r²SCAN with spin–orbit coupling", "program": "dft", "known_error": "In our tests on 11 semiconductors with no atom heavier than tellurium, r²SCAN's split-off energies were typically 5% under the measured ones (in Carrier and Wei, arXiv:cond-mat/0403409), while its gaps are usually too narrow, and its spin splittings have had only one test against measurement (Sakano et al., arXiv:1205.3005)."}, "notes": ["The bands, and so the gap, were made self-consistent with spin–orbit coupling, with no atom moved.", "The crystal has an inversion, which with time reversal keeps every level twofold, so no band's spins are split.", "Coordinates of k are in the reciprocal axes of the conventional cell.", "The remaining notes are on the crystal's structure and ground state.", "The gap of a halide in r²SCAN is typically 25 to 35% too narrow, by our tests."], "structure": {"cell": {"a": 7.732, "b": 7.875, "c": 10.976}, "sites": [["Cs", "4e", 0, 0.25, 0.6233], ["Cd", "4c", 0.25, 0.25, 0.25], ["Sc", "4a", 0, 0, 0], ["F", "4e", 0, 0.25, 0.3423], ["F", "4e", 0, 0.25, 0.9583], ["F", "16j", 0.1844, 0.0327, 0.1256]], "relaxed_in": "r²SCAN", "starting_structure": "a calculated one from the Alexandria database"}, "values": {"r²SCAN_gap_without_the_coupling_eV": 5.32, "r²SCAN_gap_with_the_coupling_eV": 5.31, "valence_top_at": "zone-boundary point k = (0, 0, 1)", "conduction_bottom_at": "Γ", "valence_spin_splitting_meV": 0, "valence_spin_splitting_coefficient_α_eV_Å": 0, "conduction_spin_splitting_meV": 0, "conduction_spin_splitting_coefficient_α_eV_Å": 0}, "ground_state": {"method": "r²SCAN", "program": "dft", "energy_above_hull_meV_per_atom": 20, "magnetic_order": "none"}, "notes_on_the_results": {"notes": ["Without the coupling, neither edge is a threefold level that lies clear of the other bands, so no split-off energy is given."]}, "run_times": {"this_property": ["r²SCAN+SOC single point with band energies (18 atoms, 3×3×3 k-mesh, with a search for the band edges over many further k-points): 19 s on 16 vCPUs (Intel Xeon)."]}}